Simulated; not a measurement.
{"property": "hyperfine couplings of a paramagnetic defect, as ESR and ENDOR would see them", "host": "monoclinic HfO₂", "formula": "HfO2", "defect": "Sc on a site of Hf next to Zr on a site of Hf", "symbol": "Sc_Hf–Zr_Hf", "charge": 1, "spin_S": "1", "method": "Every coupling is calculated by DFT, and not measured, in the plane-wave PAW program VASP 6.6.1 (a patched build), with the tensors as in Szász, Hornos, Marsman and Gali (Phys. Rev. B 88, 075202). Each is under its method's name: the screened hybrid HSE06; DD-PBE0, an unscreened hybrid with a share of 1/ε∞ = 0.22 of exact exchange (with ε∞ from r²SCAN in our DFT code); the meta-GGA r²SCAN; or the GGA PBEsol. With less exact exchange a trapped carrier tends to spread further. The cell has 144 sites, on r²SCAN's lattice from our DFT code, with the Γ point alone, a cutoff of 400 eV and the PAW files Hf_sv, O, Sc_sv and Zr_sv_GW. The starting structure and the spin came from an earlier search over sites, shapes and spins, in r²SCAN and HSE06 in our DFT code. HSE06 relaxed it at that spin, aiming at forces under 0.05 eV/Å. Each method was then made self-consistent at that one structure and spin, from HSE06's orbitals. The contact term includes VASP's perturbative term for the core's polarisation at O and Sc, which VASP finds with a GGA's potential in every method. It leaves out the frozen core's polarisation at Hf and Zr. No quadrupole coupling is given for Hf, as the field gradient there depends too much on the PAW file or on spin–orbit coupling. No zero-field splitting is given, since this method can't give one for spins on heavier atoms or on separate anions. The calculation is scalar-relativistic, with no spin–orbit coupling, and so has no g shift and no orbital term. It has no vibrations either. Nuclear spins, moments and abundances are from EasySpin's table, after Stone (IAEA INDC(NDS)-0658 and 0650).", "lab_check": "For nuclei other than transition-metal guests' own, the method passed its check against 73 measured couplings of 45 centres: HSE06's median error in a coupling's size was 7%, with 65 within 30%. DD-PBE0's was 7%, r²SCAN's 10% and PBEsol's 19%. HSE06's median error in 16 measured quadrupole couplings' sizes was 8%, and 58 of 71 centres had the point group of their source's model. Signs weren't checked, and many of the measured values were read from abstracts or from others' tables. Another 8 measured centres have no finished calculation.", "known_error": "In tests in HSE06 on a few centres, the largest coupling of the atom with the most spin changed by up to 7% in a cell twice as large (5 centres, in SiC, AlN, Si₃N₄ and HfO₂), by up to 3% with a higher cutoff and finer grids (9 centres), and by under 1% when relaxed further (10). In the first two of those tests, weaker couplings changed by up to 11% and 6%. All of those were at the Γ point. For five more centres in smaller cells of InGaZnO₄, In₂O₃ and ZnO, three of them at a mean-value point, the higher cutoff and finer grids changed none by over 4%. In narrower gaps the spin reaches further, and the errors are larger: for Se⁺ in Si, in PBEsol, 512 sites on a mesh changed the nearest Si's coupling by about 20%, and a weaker one by over a factor of two. Each PAW file was tested on a few small radicals or free ions, against all-electron X2C in PySCF in the same functional, with the coupling's operator by our own code. Each isotope below has VASP's error in a for the worst test with s-like spin, and for the worst with pure p or d spin, whose a comes from polarisation alone, where there was such a test. Those errors are percentages of the all-electron HSE06 value, and a positive one lies on the side away from zero. With p or d spin, much of r²SCAN's and PBEsol's difference from HSE06 in a is this error in the core's treatment, so b and the atoms' spins compare the functionals more fairly. The field gradients weren't tested in that way. Quadrupole couplings of B, Zn, Ga, Ge and In may be somewhat off. Searching 61 defects again, with three times the random moves, found a lower state at 7 of their 183 stable charges (4%).", "definitions": "Couplings are for H = S·A·I, with the state's whole spin S, and include the sign of the isotope's magnetic moment. The isotropic part a is the contact term. The axial part b is half of the dipolar principal value of largest size, so an axial tensor has a + 2b along its axis and a − b across it. At g = 2, 28.0 MHz splits a line by 1 mT. Vzz is the electric field gradient's principal value of largest size, and η is |Vxx − Vyy|/|Vzz|. In the methods other than HSE06, b and Vzz are from the principal values whose axes lie nearest to HSE06's. An atom's spin is the net spin, in electrons, of all the space that is nearer to it than to any other atom, so a vacancy's is shared among its neighbours. The parts by angular momentum are those within its PAW sphere, which misses much of a diffuse orbital and can take in some of a neighbour's. Places are in Å from the defect's middle. They and the axes are in the Cartesian frame of the primitive cell below. A small v is a vacancy.", "notes": ["A small a of Zr is rough, and wasn't used in finding the point group. The couplings were calculated with VASP's fine grid doubled. "], "structure_in_HSE06": {"in_words": "One Sc lies on a 7-fold site of Hf, with 7 O at 2.11 to 2.21 Å. One Zr lies on a 7-fold site of Hf, with 7 O at 2.04 to 2.28 Å. Those two atoms are 3.39 Å apart.", "atoms_as_element_x_y_z_spin": ["Sc 0.12 -1.10 -1.28 -0.02", "Zr -0.12 1.10 1.28 0.00", "O 1.12 -0.29 0.44 0.08", "O 1.58 2.23 1.62 0.00", "O -1.33 0.08 -0.31 0.00", "O -0.40 -2.55 -2.74 0.00", "O 0.66 0.40 3.15 0.00", "O -0.81 -2.62 -0.10 0.01", "O -0.78 2.60 -0.12 0.00", "O 1.93 -2.24 -1.00 0.82", "O -1.69 -0.02 2.30 0.00", "O 1.64 0.25 -2.10 0.81", "O -0.82 0.03 -2.94 0.00", "O -1.22 2.66 2.52 0.00"]}, "spin_on_all_atoms_by_element": {"HSE06": {"Hf": -0.05, "O": 2.07, "Sc": -0.01, "Zr": 0.0}, "DD-PBE0": {"Hf": -0.05, "O": 2.07, "Sc": -0.01, "Zr": 0.0}, "r²SCAN": {"Hf": -0.06, "O": 2.08, "Sc": -0.02, "Zr": 0.0}, "PBEsol": {"Hf": -0.05, "O": 2.07, "Sc": -0.01, "Zr": 0.0}}, "isotopes": {"⁴⁵Sc": {"I": "7/2", "γ/2π_MHz/T": 10.359, "Q_barn": -0.22, "natural_abundance_percent": 100.0, "tests_on_radicals": {"with pure d spin": {"all_electron_a_in_HSE06_MHz": -230, "VASP's_error_percent": {"HSE06": 3, "r²SCAN": -24, "PBEsol": 4}}, "with s-like spin": {"all_electron_a_in_HSE06_MHz": 1569, "VASP's_error_percent": {"HSE06": -4, "r²SCAN": 1, "PBEsol": -4}}, "VASP's_error_in_b_in_HSE06_percent": 13}}, "⁹¹Zr": {"I": "5/2", "γ/2π_MHz/T": -3.975, "Q_barn": -0.176, "natural_abundance_percent": 11.22, "tests_on_radicals": {"with pure d spin": {"all_electron_a_in_HSE06_MHz": 241, "VASP's_error_percent": {"HSE06": 16, "r²SCAN": 58}}, "with s-like spin": {"all_electron_a_in_HSE06_MHz": -255, "VASP's_error_percent": {"HSE06": -12, "r²SCAN": -9, "PBEsol": -10}}, "VASP's_error_in_b_in_HSE06_percent": 0}}, "¹⁷O": {"I": "5/2", "γ/2π_MHz/T": -5.774, "Q_barn": -0.0256, "natural_abundance_percent": 0.038, "tests_on_radicals": {"with s-like spin": {"all_electron_a_in_HSE06_MHz": -275, "VASP's_error_percent": {"HSE06": 3, "r²SCAN": 15, "PBEsol": 6}}, "with pure p spin": {"all_electron_a_in_HSE06_MHz": -58.8, "VASP's_error_percent": {"HSE06": 5, "r²SCAN": 69, "PBEsol": 19}}, "VASP's_error_in_b_in_HSE06_percent": 2}}, "¹⁷⁷Hf": {"I": "7/2", "γ/2π_MHz/T": 1.728, "Q_barn": 3.37, "natural_abundance_percent": 18.6, "tests_on_radicals": {"with pure d spin": "none", "with s-like spin": {"all_electron_a_in_HSE06_MHz": 511, "VASP's_error_percent": {"HSE06": 10, "r²SCAN": 10, "PBEsol": 12}}, "VASP's_error_in_b_in_HSE06_percent": -7}}}, "about_the_shells": "No symmetry was imposed on the runs. The approximate point group has those of the crystal's operations that keep the nearby atoms within 0.07 Å (0.2 Å in a flexible network, if its bonds match), and the main spins and their couplings within 15%, in HSE06 or on a mesh if one was run. Spins and tensors are averaged over it, since the supercell and its k-point often have less symmetry than the defect. Where they split like nuclei by more than that, the group found is too low. A shell is the nuclei of one element that lie about as far from the defect's middle and whose principal values match within about 5% of the largest, by symmetry or by chance. Its values are their mean, and its place, neighbours and axis are those of one of them. Only the defect's own atoms, those with the most spin and the most strongly coupled are given, and none that lies nearly as close to the defect's image in the next cell. The values are for one frozen structure, whose spin can be gathered on fewer atoms than ESR finds. A real centre that hops or tunnels between like distortions shows their average, and one on another of the host's sites may differ.", "approximate_point_group": "C1", "shells": [{"nucleus": "⁴⁵Sc", "count": 1, "role": "the defect's own", "place_Å": "0.12 -1.10 -1.28", "from_the_nearest_atom_with_the_most_spin_Å": 2.16, "neighbours": "7 O at 2.11 to 2.21 Å", "spin_on_each_atom": {"HSE06": -0.015, "DD-PBE0": -0.015, "r²SCAN": -0.018, "PBEsol": -0.015}, "spin_in_its_sphere_in_HSE06": {"s": -0.002, "p": -0.003, "d": -0.016}, "isotropic_a_MHz": {"HSE06": -11.9, "DD-PBE0": -11.7, "r²SCAN": -13.6, "PBEsol": -9.25}, "core's_part_of_a_in_HSE06_MHz": 1.14, "axial_b_MHz": {"HSE06": 0.49, "DD-PBE0": 0.48, "r²SCAN": 0.42, "PBEsol": 0.45}, "principal_values_in_HSE06_MHz": [-12.8, -12.1, -11.0], "axis_of_b_in_HSE06": "0.54 0.81 -0.21", "quadrupole_coupling_eQVzz/h_MHz": {"HSE06": 9.64, "DD-PBE0": 9.48, "r²SCAN": 8.54, "PBEsol": 7.67}, "η_in_HSE06": 0.9}, {"nucleus": "⁹¹Zr", "count": 1, "role": "the defect's own", "place_Å": "-0.12 1.10 1.28", "from_the_nearest_atom_with_the_most_spin_Å": 4.53, "neighbours": "7 O at 2.04 to 2.28 Å", "spin_on_each_atom": {"HSE06": -0.002, "DD-PBE0": -0.002, "r²SCAN": -0.003, "PBEsol": -0.003}, "spin_in_its_sphere_in_HSE06": {"d": -0.002}, "isotropic_a_MHz": {"HSE06": 0.98, "DD-PBE0": 0.76, "r²SCAN": 1.05, "PBEsol": 1.36}, "axial_b_MHz": {"HSE06": -0.08, "DD-PBE0": -0.09, "r²SCAN": -0.14, "PBEsol": -0.18}, "principal_values_in_HSE06_MHz": [1.12, 1.0, 0.81], "axis_of_b_in_HSE06": "-0.43 0.90 0.08", "quadrupole_coupling_eQVzz/h_MHz": {"HSE06": -18.2, "DD-PBE0": -18.1, "r²SCAN": -18.1, "PBEsol": -17.8}, "η_in_HSE06": 0.63}, {"nucleus": "¹⁷O", "count": 1, "role": "the one with the most spin in HSE06", "place_Å": "1.93 -2.24 -1.00", "neighbours": "1 Sc at 2.16 Å and 2 Hf at 2.16 to 2.23 Å", "spin_on_each_atom": {"HSE06": 0.821, "DD-PBE0": 0.803, "r²SCAN": 0.706, "PBEsol": 0.539}, "spin_in_its_sphere_in_HSE06": {"s": 0.012, "p": 0.656}, "isotropic_a_MHz": {"HSE06": -22.4, "DD-PBE0": -21.1, "r²SCAN": -41.9, "PBEsol": -10.2}, "core's_part_of_a_in_HSE06_MHz": 51.6, "axial_b_MHz": {"HSE06": -60.9, "DD-PBE0": -59.8, "r²SCAN": -53.2, "PBEsol": -39.6}, "principal_values_in_HSE06_MHz": [-144, 38.6, 38.4], "axis_of_b_in_HSE06": "0.44 0.67 -0.59", "quadrupole_coupling_eQVzz/h_MHz": {"HSE06": -14.5, "DD-PBE0": -14.2, "r²SCAN": -12.4, "PBEsol": -8.8}, "η_in_HSE06": 0.1}, {"nucleus": "¹⁷O", "count": 1, "place_Å": "1.64 0.25 -2.10", "from_the_nearest_atom_with_the_most_spin_Å": 2.73, "neighbours": "2 Hf at 2.16 to 2.26 Å and 1 Sc at 2.19 Å", "spin_on_each_atom": {"HSE06": 0.809, "DD-PBE0": 0.792, "r²SCAN": 0.704, "PBEsol": 0.581}, "spin_in_its_sphere_in_HSE06": {"s": 0.012, "p": 0.657}, "isotropic_a_MHz": {"HSE06": -25.9, "DD-PBE0": -24.3, "r²SCAN": -44.7, "PBEsol": -14.0}, "core's_part_of_a_in_HSE06_MHz": 52.1, "axial_b_MHz": {"HSE06": -57.7, "DD-PBE0": -56.4, "r²SCAN": -48.2, "PBEsol": -31.3}, "principal_values_in_HSE06_MHz": [-141, 35.8, 28.0], "axis_of_b_in_HSE06": "-0.40 0.44 0.81", "quadrupole_coupling_eQVzz/h_MHz": {"HSE06": -13.5, "DD-PBE0": -13.1, "r²SCAN": -10.9, "PBEsol": -6.5}, "η_in_HSE06": 0.11}, {"nucleus": "¹⁷O", "count": 1, "place_Å": "1.92 -0.37 -4.57", "from_the_nearest_atom_with_the_most_spin_Å": 4.03, "neighbours": "3 Hf at 2.04 to 2.20 Å", "spin_on_each_atom": {"HSE06": 0.101, "DD-PBE0": 0.106, "r²SCAN": 0.121, "PBEsol": 0.125}, "spin_in_its_sphere_in_HSE06": {"s": 0.003, "p": 0.091}, "isotropic_a_MHz": {"HSE06": -9.8, "DD-PBE0": -9.37, "r²SCAN": -11.8, "PBEsol": -5.37}, "core's_part_of_a_in_HSE06_MHz": 7.35, "axial_b_MHz": {"HSE06": -8.72, "DD-PBE0": -9.07, "r²SCAN": -9.94, "PBEsol": -9.33}, "principal_values_in_HSE06_MHz": [-27.2, -1.26, -0.9], "axis_of_b_in_HSE06": "-0.12 -0.06 0.99", "quadrupole_coupling_eQVzz/h_MHz": {"HSE06": -2.15, "DD-PBE0": -2.21, "r²SCAN": -2.28, "PBEsol": -2.07}, "η_in_HSE06": 0.77}, {"nucleus": "¹⁷O", "count": 1, "place_Å": "1.58 -2.94 1.52", "from_the_nearest_atom_with_the_most_spin_Å": 2.63, "neighbours": "3 Hf at 2.04 to 2.21 Å", "spin_on_each_atom": {"HSE06": 0.08, "DD-PBE0": 0.085, "r²SCAN": 0.101, "PBEsol": 0.11}, "spin_in_its_sphere_in_HSE06": {"s": 0.003, "p": 0.073}, "isotropic_a_MHz": {"HSE06": -7.88, "DD-PBE0": -7.66, "r²SCAN": -10.2, "PBEsol": -5.62}, "core's_part_of_a_in_HSE06_MHz": 5.87, "axial_b_MHz": {"HSE06": -6.66, "DD-PBE0": -6.97, "r²SCAN": -7.67, "PBEsol": -6.85}, "principal_values_in_HSE06_MHz": [-21.2, -1.7, -0.74], "axis_of_b_in_HSE06": "-0.16 0.06 0.98", "quadrupole_coupling_eQVzz/h_MHz": {"HSE06": -1.72, "DD-PBE0": -1.77, "r²SCAN": -1.82, "PBEsol": -1.61}, "η_in_HSE06": 0.76}, {"nucleus": "¹⁷O", "count": 1, "place_Å": "1.12 -0.29 0.44", "from_the_nearest_atom_with_the_most_spin_Å": 2.56, "neighbours": "1 Zr at 2.04 Å, 1 Hf at 2.07 Å and 1 Sc at 2.16 Å", "spin_on_each_atom": {"HSE06": 0.081, "DD-PBE0": 0.088, "r²SCAN": 0.122, "PBEsol": 0.151}, "spin_in_its_sphere_in_HSE06": {"s": 0.002, "p": 0.073}, "isotropic_a_MHz": {"HSE06": -6.64, "DD-PBE0": -6.49, "r²SCAN": -10.2, "PBEsol": -5.47}, "core's_part_of_a_in_HSE06_MHz": 5.91, "axial_b_MHz": {"HSE06": -6.89, "DD-PBE0": -7.4, "r²SCAN": -9.85, "PBEsol": -11.3}, "principal_values_in_HSE06_MHz": [-20.4, 0.48, 0.02], "axis_of_b_in_HSE06": "-0.28 -0.47 0.84", "quadrupole_coupling_eQVzz/h_MHz": {"HSE06": -1.47, "DD-PBE0": -1.6, "r²SCAN": -2.26, "PBEsol": -2.64}, "η_in_HSE06": 0.68}, {"nucleus": "¹⁷⁷Hf", "count": 1, "place_Å": "3.28 -3.73 -1.79", "from_the_nearest_atom_with_the_most_spin_Å": 2.16, "neighbours": "7 O at 2.04 to 2.24 Å", "spin_on_each_atom": {"HSE06": -0.011, "DD-PBE0": -0.011, "r²SCAN": -0.013, "PBEsol": -0.009}, "spin_in_its_sphere_in_HSE06": {"s": -0.001, "p": -0.001, "d": -0.012}, "isotropic_a_MHz": {"HSE06": -8.94, "DD-PBE0": -8.75, "r²SCAN": -8.91, "PBEsol": -7.07}, "axial_b_MHz": {"HSE06": -0.41, "DD-PBE0": -0.39, "r²SCAN": -0.32, "PBEsol": -0.2}, "principal_values_in_HSE06_MHz": [-9.75, -8.64, -8.42], "axis_of_b_in_HSE06": "0.65 -0.63 -0.43"}], "agreement_between_methods": {"about": "Each is against HSE06. The overlap is 1 − Σ|s − s′|/Σ(|s| + |s′|) over all atoms, and is 1 where their spins are the same. The counts and the mean are over the shells above that have a principal value of 5 MHz or more in HSE06, and the mean is of the changes' sizes, in the principal value whose axis lies nearest to that of HSE06's largest. DD-PBE0 has nearly HSE06's share of exact exchange in this host, so their agreement is little test.", "DD-PBE0": {"overlap_of_the_atoms'_spins": 0.98, "shells_with_the_same_sign_of_a": "7 of 7", "same_strongest_shell": true, "mean_change_in_the_largest_principal_value_percent": 2}, "r²SCAN": {"overlap_of_the_atoms'_spins": 0.89, "shells_with_the_same_sign_of_a": "7 of 7", "same_strongest_shell": true, "mean_change_in_the_largest_principal_value_percent": 14}, "PBEsol": {"overlap_of_the_atoms'_spins": 0.76, "shells_with_the_same_sign_of_a": "7 of 7", "same_strongest_shell": true, "mean_change_in_the_largest_principal_value_percent": 27}}, "host_crystal": {"space_group": "P2_1/c", "primitive_cell_Å": ["5.1136 0.0000 -0.0068", "0.0000 5.1816 0.0000", "-0.8647 0.0000 5.2237"], "supercell_matrix": [[-1, 2, -1], [1, 2, 1], [2, -1, -1]], "nearest_image_Å": 12.4}, "run_times": ["a rough start in PBEsol or PBEsol+U, an HSE06 relaxation, and the couplings in HSE06 and then in the three other methods, in VASP (144 atoms): 12,729 s on 16 vCPUs (AMD EPYC)."]}